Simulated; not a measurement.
{"material": "amorphous Si₃₀Ge₂₀Se₃₁Te₁₉", "nominal_atomic_percent": {"Ge": 20.0, "Se": 31.0, "Si": 30.0, "Te": 19.0}, "how_its_cells_were_made": "A learned potential (a NEP) cooled 6 melts of about 100 atoms (starting temperature 1200 K) at 0.7 K/ps, under 0.3 GPa, and another, PET-MAD, annealed them. VASP, in r²SCAN+rVV10 without spin, then relaxed each glass's atoms and volume at 0 K. The melts were cooled under a load, which was chosen to bring six trial glasses near their measured densities. So fast a quench leaves more disorder than a real glass has, and the composition may really crystallise or unmix.", "cells": 6, "density": {"method": "The volume that VASP's r²SCAN+rVV10 gave after the learned potential's quench.", "known_error": "It was about 4% under the measured density in 32 chalcogenide glasses and films.", "g_per_cm3": 4.11}, "thermal_conductivity": {"method": "Calculated by the harmonic theory of Allen and Feldman, in r²SCAN+rVV10 without spin, by our plane-wave PAW DFT code. That relaxed each cell's atoms again at its volume, to 0.003 eV/Å, and found its force constants by perturbation theory, at 300 eV and Γ. They were interpolated to 4×4×4 wavevectors, with the long-ranged forces of the Born charges. Those forces are left out in cells 2 and 6, where the filled and empty levels at that k-point, which may be a defect's, lie within 0.5 eV, and the levels there are smeared by 0.05 eV. A mode's diffusivity sums its couplings to the others by the heat flux, and we gave that sum's delta function a Gaussian's standard deviation of 0.46 to 0.48 meV, which is four spacings of the lower half of the modes. The modes have Bose–Einstein statistics, and the structure is frozen at every temperature. Anharmonicity, the long free paths of sound waves, any electrons' heat and a film's interfaces are left out.", "known_error": "It usually reads low, and it failed its check on changes. For about 35 chalcogenide glasses and films at room temperature, it gave a median of about 0.75 of the measured value, and 0.6 to 1.15 for eight in ten. Most bulk selenides read about 0.7, as did Ge₂Sb₂Te₅, the best-measured film, while one laboratory's films and two Te-rich glasses mostly read high. It followed the changes among bulk Ge–Ga–Se glasses, but among like tellurides it did worse than assuming none. Other temperatures are unchecked, and many such glasses soften or crystallise below 600 K.", "numerical_tests": "In tests on about ten chalcogenide cells, another k-point moved the value at 300 K by up to 4%, and the recommended 500 eV by about 1% at most. Leaving out the Born charges' forces lowered it by 2 to 6%. VASP's force constants, with our own sum, gave 7% more in one cell. Twice the atoms moved GeSe₂'s by −1 ± 3%.", "at_300_k_w_per_m_k": 0.159, "its_standard_error_over_the_cells": 0.005, "by_cell_at_300_k_w_per_m_k": {"1": 0.146, "2": 0.143, "3": 0.167, "4": 0.166, "5": 0.158, "6": 0.176}, "thermal_diffusivity_at_300_k_mm2_per_s": 0.122, "by_temperature_w_per_m_k": {"100 K": 0.14, "150 K": 0.15, "200 K": 0.155, "250 K": 0.158, "300 K": 0.159, "400 K": 0.161, "500 K": 0.162, "600 K": 0.162}, "notes_on_the_results": {"cautions": ["Cell 1: It had an imaginary mode of 5.4 cm⁻¹ at Γ, and was pushed along that and relaxed again."]}}, "minimum_thermal_conductivity": {"method": "Cahill and Pohl's formula, for comparison, with the speeds of sound from Voigt's averages of VASP's r²SCAN+rVV10 elastic constants. For those a learned potential proposed how the ions follow a strain.", "known_error": "It reads high. For about 35 chalcogenides, the value at 300 K was a median 1.3 times the measured one, and 1.1 to 2.1 for eight in ten. Such cells' Young's moduli average about 14% under the measured ones, so the speeds are probably a little low.", "longitudinal_and_transverse_speeds_km_per_s": [2.9, 1.63], "at_300_k_w_per_m_k": 0.35, "at_high_temperature_w_per_m_k": 0.36}, "thermodynamics": {"method": "Our harmonic sums over the same r²SCAN+rVV10 modes of our DFT code, at constant volume.", "known_error": "They weren't checked against measurements. They leave out anharmonicity, expansion, the glass transition and the configurational entropy.", "heat_capacity_j_per_g_k": {"100 K": 0.21, "150 K": 0.258, "200 K": 0.287, "250 K": 0.305, "300 K": 0.316, "400 K": 0.329, "500 K": 0.335, "600 K": 0.339}, "vibrational_entropy_at_300_k_j_per_k_and_mole_of_atoms": 36.0, "zero_point_energy_mev_per_atom": 35.5}, "vibrations": {"method": "Our sums over the same harmonic r²SCAN+rVV10 modes and Allen–Feldman diffusivities of our DFT code, with the cells pooled. A participation ratio is 1 where all atoms share a mode's energy equally.", "known_error": "They weren't checked against measurements. In four cells of various glasses, VASP's wavenumbers agreed within about 5 cm⁻¹ (root mean square). So small a cell describes the lowest band poorly, and overstates a localised mode's participation ratio.", "columns": ["per cent of the modes", "their mean diffusivity in mm²/s", "per cent of the conductivity at 300 K", "their mean participation ratio at Γ", "per cent of the infrared intensity at Γ, by the Born charges of cells 1, 3, 4 and 5"], "by_wavenumber_per_cm": {"0 to 50": [11.8, 0.345, 36.5, 0.3, 1.1], "50 to 100": [23.4, 0.182, 38.0, 0.36, 4.1], "100 to 150": [16.8, 0.105, 15.4, 0.34, 7.2], "150 to 200": [11.3, 0.046, 4.4, 0.18, 11.2], "200 to 250": [7.5, 0.022, 1.4, 0.12, 7.0], "250 to 300": [4.5, 0.015, 0.5, 0.1, 7.1], "300 to 350": [4.6, 0.015, 0.5, 0.06, 12.3], "350 to 400": [7.6, 0.033, 1.7, 0.09, 28.0], "400 to 450": [6.8, 0.027, 1.2, 0.08, 15.6], "450 to 500": [4.7, 0.016, 0.4, 0.06, 6.0], "500 to 550": [1.1, 0.002, 0.0, 0.04, 0.5]}}, "dielectric_response": {"method": "Perturbation theory in r²SCAN+rVV10 by our DFT code, on one shifted k-point, with the ions' part from the harmonic modes at Γ. One soft mode can dominate that part in a cell, so these are medians over cells 1, 3, 4 and 5.", "known_error": "These weren't checked against measurements, and defect levels in a quenched cell's gap can inflate them. In 99 chalcogenide cells the electronic constant was a median 6% above that of a method in VASP, and the static one 9%. In cells 1, 3, 4 and 5, the program warned that the k-points may be too few for this response.", "electronic_dielectric_constant": 9.28, "static_dielectric_constant": 13.1, "mean_born_charges_e": {"Ge": 1.33, "Se": -1.57, "Si": 1.49, "Te": -1.28}}, "run_times": ["r²SCAN+rVV10 relaxation, perturbation theory with a field and Allen–Feldman sums in our DFT code, 4 runs (100 atoms): 679 to 2,371 s each on 16 vCPUs (AMD EPYC).", "r²SCAN+rVV10 relaxation, perturbation theory and Allen–Feldman sums in our DFT code, 2 runs (100 atoms): 728 to 848 s each on 16 vCPUs (AMD EPYC)."]}